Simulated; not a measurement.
{"formula": "Rb2Ag2SnTe4", "space_group": "Fmm2", "property": "effective masses", "method": {"name": "r²SCAN+rVV10 without spin–orbit coupling or phonons, as the bare bands' conductivity masses, averaged over each edge's carriers at 300 K", "program": "The DFT code and BoltzTraP2 26.3.1"}, "notes": ["A carrier's mass is the harmonic mean over directions.", "The distance to the next band is the least at one k-point, among the states within 0.1 eV of the edge.", "Spin–orbit coupling on its heavy atoms can change the masses markedly.", "Coordinates of k are in the reciprocal axes of the conventional cell.", "The remaining notes are on the crystal's structure and ground state.", "r²SCAN+rVV10 puts Cu's and Ag's filled d levels too high, so such a compound's gap is typically 0.6 to 1.1 eV too narrow, and can close."], "caution": "Some of these results are doubtful; see the notes after them.", "structure": {"cell": {"a": 12.515, "b": 12.537, "c": 7.62}, "sites": [["Rb", "8b", 0.25, 0.25, 0], ["Ag", "8d", 0.1137, 0, 0.092], ["Sn", "4a", 0, 0, 0.5175], ["Te", "8c", 0, 0.1695, 0.2788], ["Te", "8d", 0.1749, 0, 0.7414]], "relaxed_in": "r²SCAN+rVV10", "starting_structure": "a calculated one, made by putting other elements into a structure from the Materials Project or the Crystallography Open Database and relaxing it with the learned potential PET-OMat"}, "values": {"electron_mass_mₑ": 0.41, "electron_masses_by_direction_mₑ": {"along b": 0.36, "along c": 0.39, "along a": 0.48}, "electron_density_of_states_mass_mₑ": 0.39, "effective_density_of_conduction_states_at_300_K_per_cm3": 6.1e+18, "conduction_bottom_at": "zone-boundary point k = (1, 1, 0)", "distance_to_the_next_conduction_band_eV": 1.87, "hole_mass_mₑ": 0.62, "hole_masses_by_direction_mₑ": {"along a": 0.28, "along c": 1.2, "along b": 2.2}, "hole_density_of_states_mass_mₑ": 0.91, "effective_density_of_valence_states_at_300_K_per_cm3": 2.2e+19, "valence_top_at": "zone-boundary point k = (1, 1, 0)", "distance_to_the_next_valence_band_eV": 0.3}, "ground_state": {"method": "r²SCAN+rVV10", "program": "dft", "energy_above_hull_meV_per_atom": 0, "magnetic_order": "none"}, "notes_on_the_results": {"notes": ["The gap of these bands, 0.64 eV, is well under HSE06's with spin–orbit coupling, 1.07, so a light band's mass is probably too light."], "on_the_method": {"known_error": "These bands' gap is far from HSE06's, which our tests don't cover, and a light band's mass can then be off by a factor of two or more."}}, "run_times": {"this_property": ["r²SCAN+rVV10 single point with band energies, 6 runs (9 atoms, 72 k-points): from 5 s (bands at 46 k-points) to 88 s (bands at 320 k-points) on 16 vCPUs, summing to 4.2 min.", "BoltzTraP2, band interpolation and Boltzmann transport (9 atoms, 4 bands, 643 irreducible k-points): 24 s on 4 vCPUs (AMD EPYC).", "Together these used 68 vCPU-minutes."]}}